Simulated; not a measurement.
{"formula": "Co3RuIr4", "space_group": "P4/mmm", "property": "magnetocrystalline anisotropy and orbital moments", "method": {"name": "r²SCAN with spin–orbit coupling, in the projected form, by second variation, summed by tetrahedra", "program": "dft", "known_error": "On 20 ferromagnetic metals in our tests, given their measured structures and orders, it had the measured easy direction for 16 and the anisotropy constant within a factor of two for 10, but another order can reverse its sign. r²SCAN has no unique form for spins that can tilt. On 60 random magnets with small cells, in the DFT code but with smearing, older PAW data and coarser k-meshes, the spin–orbit part in its multicollinear form, which we trust less, differed from the projected form's by a median of 21%, and had the other sign for 6. In the projected form, second variation came within 10% of self-consistent runs for 56 of the 58 of those that had both."}, "notes": ["The anisotropy field is 2K/M, the magnetic hardness is √(K/μ₀M²), and the bound on the energy product is for a coercivity as large as that field.", "With so heavy an element, second variation can be a third off a self-consistent result.", "The anisotropy is for 0 K, and includes the dipolar energy. We haven't tested the orbital moments against measurements.", "The remaining notes are on the crystal's structure and ground state.", "r²SCAN puts the magnetic metals Cr, Fe and Co too low in energy beside many of their compounds, so one that has been made can seem unstable, most of all where that element is among its competing phases.", "r²SCAN can give a metal moments that are too large, or that the real one lacks, and can choose the wrong order."], "structure": {"cell": {"a": 2.68, "c": 14.422}, "sites": [["Co", "1a", 0, 0, 0], ["Co", "2g", 0, 0, 0.2431], ["Ru", "1b", 0, 0, 0.5], ["Ir", "2h", 0.5, 0.5, 0.1223], ["Ir", "2h", 0.5, 0.5, 0.3693]], "relaxed_in": "r²SCAN", "starting_structure": "a calculated one from the Alexandria database"}, "values": {"anisotropy_constant_MJ_per_m3": 5.85, "anisotropy_energy_meV_per_magnetic_atom": 1.3, "easy_axis": "c", "direction_is_clear_of_the_k_point_error": true, "anisotropy_field_T": 61, "magnetic_hardness_parameter": 11.16, "bound_on_the_energy_product_kJ_per_m3": 12, "spin_magnetisation_T": 0.24, "orbital_moments_μB": {"spins along c": {"Co1": 0.066, "Co2": 0.088, "Ru": 0.002, "Ir1": 0.007, "Ir2": 0.031}, "spins along a": {"Co1": 0.06, "Co2": 0.085, "Ru": -0.018, "Ir1": 0.009, "Ir2": 0.011}}}, "ground_state": {"method": "r²SCAN", "program": "dft", "energy_above_hull_meV_per_atom": 64, "magnetic_order": "ferrimagnetic"}, "notes_on_the_results": {"notes": ["In the calculated order, spins are parallel out to 2.68 Å, and opposed in all of the Co1–Co2 pairs at 3.51 Å and in none of the Co1–Co1 pairs at 3.79 Å. An element's sites are numbered as they come in the structure. The real crystal's pattern can be another.", "Spin–orbit coupling is added to the collinear state by second variation. In r²SCAN the spin moments within atomic spheres are Co1 −1.98, Co2 1.97, Ru −0.22, Ir1 0.06, Ir2 0.20 μB.", "The easy axis is c. Spins at right angles to it, along a, cost 1.26 meV per magnetic atom more, so K = 5.85 MJ/m³, to within about 0.27 from the k-points and how they are summed.", "In meV per magnetic atom, the energy along a less that along c is made of +1.32 from spin–orbit coupling in second variation with smearing, +0.01 from removing the smearing and −0.06 from the dipolar fields between the atoms (without a sample's shape). Half the change in each element's spin–orbit energy is Co −0.36, Ru +0.10, Ir +1.70. That splits what two elements cause together equally between them, and would add up to the first part if second order were exact.", "Orbital moments are means over a site's atoms, projected on orthogonalised (Löwdin) atomic orbitals, in second variation, and positive where parallel to the atom's spin.", "The dipolar part is summed over the spin density of the run without spin–orbit coupling. It leaves out each atom's field on itself, taking an atom to be all the points that lie nearest to it.", "In its projected form, r²SCAN sees the spin density only along the direction that is being tested, so a tilt of the spins away from that direction has no exchange field.", "The finest k-mesh has 10,800 points. The directions' energies are summed on it by tetrahedra, which have no smearing but converge more slowly with the k-mesh. The density, the spin and orbital moments and the elements' shares have a Gaussian smearing of 0.1 eV. The PAW data and the cutoff, of 627 eV, are the defaults of the DFT code."]}, "run_times": {"this_property": ["r²SCAN single point (8 atoms, 400 k-points, spin-polarised): 27 s on 4 vCPUs (Intel Xeon).", "NumPy and SciPy, dipolar sum over the spin density: 3 s on 4 vCPUs (Intel Xeon).", "r²SCAN single point with force-theorem magnetic anisotropy, continued from the converged state, 2 runs (8 atoms, 400 k-points, spin-polarised): 2.6 min (3,200-point k-mesh for the non-self-consistent bands) and 5.8 min (10,800-point k-mesh for the non-self-consistent bands) on 4 vCPUs (Intel Xeon).", "Together these used 36 vCPU-minutes."]}}